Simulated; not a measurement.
{"formula": "Pt8Ga2Si", "space_group": "C2/m", "property": "electric field gradients and quadrupole couplings", "method": {"name": "r²SCAN", "program": "dft", "known_error": "These runs use's own PAW data, which differ from the ground state's."}, "notes": ["The gradients are for atoms at rest. Vzz is the tensor's principal value of largest size. A coupling is the size of eQVzz/h, for the isotope's tabulated quadrupole moment Q (Stone, IAEA, INDC(NDS)-0833, 2021). A site's number counts its element's sites in the structure's order.", "Spin–orbit coupling is left out, which can move the gradients at and beside Pt. In our tests it moved some heavy elements' by next to nothing, and Bi's in Bi₂Se₃ by over half."], "caution": "Some of these results are doubtful; see the notes after them.", "values": {"sites": {"Pt1": {"Vzz_1e21_V_per_m2": -3.27, "asymmetry": 0.11, "Vzz_axis": "towards a neighbouring Si"}, "Pt2": {"Vzz_1e21_V_per_m2": 8.6, "asymmetry": 0.41, "Vzz_axis": "along a (towards a neighbouring Si)"}, "Pt3": {"Vzz_1e21_V_per_m2": 4.93, "asymmetry": 0.94, "Vzz_axis": "towards a neighbouring Ga"}, "Pt4": {"Vzz_1e21_V_per_m2": -5.97, "asymmetry": 0.74, "Vzz_axis": "at 79° to its shortest bond (to Si)"}, "Ga": {"Vzz_1e21_V_per_m2": 7.49, "asymmetry": 0.43, "isotope": "69Ga", "quadrupole_coupling_size_MHz": 31.0, "highest_NQR_line_MHz": 16.0}, "Si": {"Vzz_1e21_V_per_m2": -1.33, "asymmetry": 0.3}}}, "structure": {"cell": {"a": 16.27, "b": 3.951, "c": 5.482, "beta": 106.72}, "sites": [["Pt", "4i", 0.1071, 0, 0.4098], ["Pt", "4i", 0.143, 0, 0.9551], ["Pt", "4i", 0.2815, 0, 0.7021], ["Pt", "4i", 0.4818, 0, 0.2459], ["Ga", "4i", 0.321, 0, 0.2801], ["Si", "2a", 0, 0, 0]], "relaxed_in": "r²SCAN", "starting_structure": "a calculated one from the Alexandria database"}, "ground_state": {"method": "r²SCAN", "program": "dft", "energy_above_hull_meV_per_atom": 62, "magnetic_order": "none"}, "notes_on_the_results": {"notes": ["By Löwdin's projections in the DFT code, Pt2's d orbitals hold 9.00 electrons, and dxy + dx²−y² − (dxz + dyz)/2 − dz² is +0.02, with z along the axis of Vzz; Pt3's d orbitals hold 9.05 electrons, and dxy + dx²−y² − (dxz + dyz)/2 − dz² is +0.03, with z along the axis of Vzz; Pt4's d orbitals hold 9.01 electrons, and dxy + dx²−y² − (dxz + dyz)/2 − dz² is −0.07, with z along the axis of Vzz. These counts move charge from anions to cations, so they compare only between sites with like neighbours, and to about 0.03 electron. A positive imbalance makes Vzz more positive, but uneven p orbitals, which aren't counted, often outweigh it.", "The gradient at Pt1, Pt2, Pt3 and Pt4 is what is left of large parts that cancel.", "At Ga and Si, a coarser mesh of k-points may change the gradient by up to a quarter, or by 0.04 × 10²¹ V/m² where it is small.", "We haven't compared a gradient at Pt1, Pt2, Pt3 and Pt4 with measurement, so the known error doesn't cover it.", "Where the asymmetry is near 1, Vzz's sign and axis say little."]}, "run_times": {"this_property": ["r²SCAN single point with electric field gradients (11 atoms, 1,296 k-points): 2.5 min on 16 vCPUs (Intel Xeon).", "r²SCAN single point with electric field gradients on a coarser k-mesh as a check (11 atoms, 560 k-points): 55 s on 4 vCPUs (Intel Xeon).", "r²SCAN single point (11 atoms, 560 k-points): 41 s on 16 vCPUs (Intel Xeon).", "Together these used 54 vCPU-minutes."]}}